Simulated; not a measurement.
{"formula": "PbFeBrCl4", "space_group": "P-1", "property": "effective masses", "method": {"name": "r²SCAN+U+rVV10 without spin–orbit coupling or phonons, as the bare bands' conductivity masses, averaged over each edge's carriers at 300 K", "program": "The DFT code and BoltzTraP2 26.3.1"}, "notes": ["A carrier's mass is the harmonic mean over directions.", "The distance to the next band is the least at one k-point, among the states within 0.1 eV of the edge.", "Spin–orbit coupling on its heavy atoms can change the masses markedly.", "The moments are held in their order, which a real crystal may have lost at 300 K. Another order, even of nearly the same energy, can halve or double a heavy mass.", "Values are capped at 50 mₑ. A heavier mass is only rough, and the interpolation's noise can make it far too light.", "These masses can depend strongly on the U, and with the same U two codes differed by a quarter in one of our tests. Real carriers in such a crystal may hop as small polarons, which are left out.", "The remaining notes are on the crystal's structure and ground state.", "In our tests on five chlorides and bromides, the gap in r²SCAN with a U was up to 1.5 eV too narrow.", "r²SCAN+U+rVV10 can choose the wrong magnetic order, or give one to a crystal that really has none."], "caution": "Some of these results are doubtful; see the notes after them.", "values": {"electron_mass_mₑ": "over 50", "electron_masses_by_direction_mₑ": {"along [1−11]": 28, "at 20° from [111]": "over 50", "at 12° from [10−1]": "over 50"}, "electron_density_of_states_mass_mₑ": 17, "effective_density_of_conduction_states_at_300_K_per_cm3": 1.8e+21, "distance_to_the_next_conduction_band_of_its_spin_eV": 0.02, "hole_mass_mₑ": 3.4, "hole_masses_by_direction_mₑ": {"at 15° from [11−1]": 1.9, "at 8° from [111]": 4.7, "at 7° from [1−10]": 7.2}, "hole_density_of_states_mass_mₑ": 3.1, "effective_density_of_valence_states_at_300_K_per_cm3": 1.4e+20, "distance_to_the_next_valence_band_of_its_spin_eV": 0.03}, "structure": {"cell": {"a": 6.981, "b": 7.89, "c": 8.057, "alpha": 74.55, "beta": 86.67, "gamma": 76.93}, "sites": [["Pb", "2i", 0.1662, 0.1949, 0.3843], ["Fe", "2i", 0.4398, 0.3231, 0.7853], ["Br", "2i", 0.0818, 0.9972, 0.7237], ["Cl", "2i", 0.1972, 0.5194, 0.6209], ["Cl", "2i", 0.2998, 0.1801, 0.0131], ["Cl", "2i", 0.3155, 0.5724, 0.1579], ["Cl", "2i", 0.4556, 0.8487, 0.4003]], "relaxed_in": "r²SCAN+U+rVV10 (U = 2.5 eV on Fe)", "starting_structure": "a calculated one from the Alexandria database"}, "ground_state": {"method": "r²SCAN+U+rVV10", "program": "dft", "energy_above_hull_meV_per_atom": 73, "magnetic_order": "antiferromagnetic"}, "notes_on_the_results": {"notes": ["Electrons: 28.5 mₑ along [1−11], 91 at 20° from [111] and 230 at 12° from [10−1], with a harmonic mean of 59. Their density-of-states mass, with all bands and valleys, is 17.4 mₑ. At the edge's own wavevector, the next band of its spin lies 0.06 eV higher. Among the states within 0.1 eV of the edge, that vertical distance falls to about 0.02 eV.", "The magnetic cell is twice as large as the crystal's primitive cell. That folds the bands, so the next band can be the same one, brought from another wavevector.", "The remaining notes are on the crystal's structure and ground state.", "The crystal's relaxation began in space group C2/m with 14 atoms in the primitive cell, and didn't keep that symmetry."], "on_the_method": {"known_error": "We have no test on magnets or on bands as narrow as its electrons' and holes', whose masses depend strongly on the functional and the U, and whose real carriers often hop as small polarons."}}, "run_times": {"this_property": ["r²SCAN+U+rVV10 single point with band energies, 8 runs (28 atoms, 60 k-points, spin-polarised): from 68 s (bands at 1 k-point) to 6.6 min (bands at 160 k-points) on 16 vCPUs (Intel Xeon), summing to 32 min.", "BoltzTraP2, band interpolation and Boltzmann transport (28 atoms, 38 bands, 382 irreducible k-points): 13 s on 4 vCPUs (Intel Xeon).", "Together these used 8.5 vCPU-hours."]}}